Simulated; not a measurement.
{"formula": "C4H6N11NaO2", "space_group": "C2/c", "property": "Bader charges", "method": {"name": "r²SCAN+rVV10, with Bader's analysis of the density", "program": "our DFT code", "known_error": "In our tests on over 100 crystals, our DFT code's and VASP's mean charges of an element differed by 0.01 e in the median, and by about 0.3 e at most, in perchlorates, where our DFT code's match a calculation with all the electrons."}, "notes": ["Sites are numbered by element in the order of the structure's list, and are given only where an element's atoms differ by 0.05 e or more.", "A Bader charge is not an oxidation state: in a salt it's usually smaller, and in an alloy it also counts how the atoms share the space.", "Our own script averages the atoms' charges, and gives any maximum of the density on a bond between two like atoms of a non-metal or metalloid to those atoms.", "The remaining notes are on the crystal's structure and ground state.", "The gap in r²SCAN+rVV10 is typically 20 to 30% too narrow, by our tests."], "structure": {"cell": {"a": 16.09, "b": 9.096, "c": 6.927, "beta": 106.01}, "sites": [["Na", "4e", 0, 0.0707, 0.25], ["C", "8f", 0.0578, 0.4394, 0.3556], ["C", "8f", 0.1983, 0.4683, 0.6122], ["O", "8f", 0.0748, 0.1132, 0.9842], ["N", "4e", 0, 0.3441, 0.25], ["N", "8f", 0.039, 0.419, 0.8219], ["N", "8f", 0.132, 0.3906, 0.4981], ["N", "8f", 0.1421, 0.2483, 0.5548], ["N", "8f", 0.2125, 0.2429, 0.6984], ["N", "8f", 0.2492, 0.3775, 0.739], ["H", "8f", 0.0666, 0.2147, 0.9364], ["H", "8f", 0.1354, 0.1073, 0.0611], ["H", "8f", 0.208, 0.4152, 0.1028]], "relaxed_in": "r²SCAN+rVV10", "starting_structure": "a measured one from the Crystallography Open Database"}, "values": {"mean_charges_e": {"Na": 0.91, "C": 1.3, "O": -1.26, "N": -0.59, "H": 0.48}, "charges_of_unlike_sites_e": {"C1": 1.54, "C2": 1.07, "N1": -1.25, "N2": -0.74, "N3": -0.96, "N4": -0.06, "N5": -0.1, "N6": -0.76, "H1": 0.61, "H2": 0.61, "H3": 0.22}, "mean_basin_volumes_Å3": {"Na": 9.5, "C": 6.6, "O": 21.7, "N": 13.2, "H": 3.1}}, "ground_state": {"method": "r²SCAN+rVV10", "program": "our DFT code", "energy_above_hull_meV_per_atom": 284, "magnetic_order": "none"}, "notes_on_the_results": {"notes": ["The remaining notes are on the crystal's structure and ground state.", "Its volume ends 5% smaller than in the measured structure from which it began. The calculation leaves out thermal and zero-point expansion."]}, "run_times": {"this_property": ["Our DFT code, r²SCAN+rVV10 single point with Bader charges (48 atoms, 80 k-points): 25 s on 16 vCPUs (AMD EPYC)."]}}